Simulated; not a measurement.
{"formula": "Ti2PdIn", "space_group": "P4/mmm", "property": "altermagnetism and spin splitting", "method": {"name": "r²SCAN", "program": "dft", "known_error": "Its classing of a given order agreed with a second analysis for all 137 antiferromagnets in our tests, so it is as sure as the calculated order and structure."}, "notes": ["The remaining notes are on the crystal's structure and ground state.", "r²SCAN can give a metal moments that are too large, or that the real one lacks, and can choose the wrong order."], "caution": "The crystal's structure or ground state is in some doubt; see the notes after the results.", "values": {"is_altermagnet": false, "largest_spin_moment_within_a_sphere_μB": 0.81}, "structure": {"cell": {"a": 4.038, "c": 4.229}, "sites": [["Ti", "2e", 0, 0.5, 0.5], ["Pd", "1a", 0, 0, 0], ["In", "1c", 0.5, 0.5, 0]], "relaxed_in": "r²SCAN", "starting_structure": "a calculated one from the Alexandria database"}, "ground_state": {"method": "r²SCAN", "program": "dft", "energy_above_hull_meV_per_atom": 11, "magnetic_order": "antiferromagnetic", "kind_of_order_is_decided_in_this_method": false}, "notes_on_the_results": {"notes": ["In the calculated order, spins are parallel out to 4.04 Å, and opposed in all of the Ti–Ti pairs at 4.23 Å and in all at 5.10 Å. The real crystal's pattern can be another.", "It isn't an altermagnet, since a translation takes one spin's atoms to the other's, which makes the two spins' bands the same at every k-point. None of the orders that were searched is one.", "The remaining notes are on the crystal's structure and ground state.", "The magnetic order is undecided, since the lowest states are too close to rank with confidence."]}}